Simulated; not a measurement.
{"reaction": "SiF4(NH2Me) → SiF4 + MeNH2", "what": "Loss of NH2Me from tetrafluoro(methylamine)silicon as a neutral molecule, in the gas", "ligands": {"NH2Me": "methylamine"}, "about": "Each species is calculated as one uncharged molecule in vacuum, in its lowest form found, whatever its form in a real solid, liquid or vapour. Molecules are chosen to fill series, and some have never been made.", "series": ["Loss of NH2Me from MF4(NH2Me) as a neutral molecule, in the gas", "Loss of L from SiF4L as a neutral molecule, in the gas"], "method": {"program": "The DFT code, in Gaussian basis sets, with all electrons and scalar relativity (X2C).", "structures": "Shapes, conformers and spins were searched with the learned potential OrbMol-v2. The lowest few of each spin were then relaxed in PBE0-D3(BJ), which also gave the harmonic vibrations. That used x2c-TZVPPall on C and H, and the energies' basis on other atoms.", "energies": "Single points on those structures, each with a search for lower electronic states, in x2c-TZVPPall (quadruple zeta from K on) with added diffuse functions, and with no counterpoise correction. Open shells are unrestricted, and so is a singlet where that lowers it. Each species has the spin that is lowest in ωB97M-V, which is the main method. ωB97M(2) is a double hybrid.", "CCSD(T)": "On restricted Hartree–Fock orbitals, in x2c-TZVPPall, plus MP2's change on going to x2c-QZVPPall with added diffuse functions. Hf to Hg instead have cc-pwCVTZ-PP and cc-pwCVQZ-PP, with core potentials. The valence is correlated, with any shells just under it, and the rest is frozen. It isn't extrapolated to a complete basis.", "thermal_terms": "An ideal gas at 1 bar, of rigid rotors with PBE0-D3(BJ)'s unscaled harmonic vibrations. The entropy of modes under about 100 cm⁻¹ is damped by Grimme's formula. Only one conformer counts, so entropies and free energies of floppy molecules are rough. All the methods share these terms, and the spin–orbit shift.", "charges_and_bond_orders": "Intrinsic charges and spin populations come from the DFT code's own form of intrinsic atomic orbitals, and bond orders are Wiberg–Mayer indices in similar orbitals.", "spin_orbit_coupling": "Only degenerate radicals' first-order lowering is counted, from their PBE0 orbitals, or for a free atom from the DFT code's built-in PBE atom."}, "check_against_measurements": "This reaction counts as unchecked, as the check had too few cases like it. On 25 measured binding enthalpies of neutral ligands (mostly CO on transition metals, and amines and ethers on group 13), ωB97M-V is off by a mean of 13 kJ/mol (12%), and misses the marks that were set beforehand.", "check_of_the_search": "Of 139 random reactions that were searched again, with 2.5 times the effort and other random starts, 0 of 263 species and 2 of 32 saddles came out over 4 kJ/mol lower. The largest fall in a barrier was 41 kJ/mol (13%). The reaction enthalpies moved by a mean of 0.1 kJ/mol (0.04%). That leaves out 1 whose repeat hadn't ended.", "products_less_reactants": {"enthalpy_at_298_K_kJ_per_mol": {"ωB97M-V": 50.7, "PBE0-D3(BJ)": 50.9, "r²SCAN-D4": 53.3, "ωB97M(2)": 47.6, "CCSD(T)": 43.7}, "agreement": "The 5 values agree on its sign. They span 10 kJ/mol, or 19% of ωB97M-V's.", "its_parts_kJ_per_mol": {"ωB97M-V electronic energy": 60.2, "spin–orbit shift": 0.0, "PBE0-D3(BJ) zero-point energy": -11.7, "heating to 298 K": 2.2}, "PBE0-D3(BJ)_entropy_at_298_K_J_per_mol_K": 152, "ωB97M-V_Gibbs_energy_at_1_bar_kJ_per_mol": {"298 K": 6, "500 K": -26, "700 K": -56}, "D3(BJ)_dispersion's_part_of_PBE0's_value_kJ_per_mol": 9.7}, "the_broken_bond_in_PBE0-D3(BJ)": {"ligand": "NH2Me", "distances_Å": {"Si–N": 2.049}, "bond_order": 0.39, "relaxed_force_constant_N_per_m": 80, "ligand's_intrinsic_charge_e": 0.26, "ligand's_Bader_charge_e": 0.09, "electronic_energy_to_part_the_unrelaxed_fragments_kJ_per_mol": 161, "their_relaxation_afterwards_kJ_per_mol": {"the rest": -99, "the ligand": -2}}, "ceilings_on_the_rate": {"method": "A rough ceiling, as no path was searched: the equilibrium constant, times the rate at which the two products would rejoin if every collision of hard spheres 5 Å across did so, and at most kT/h. A barrier to rejoining, a change of spin or the need to line up makes the real rate lower, perhaps by powers of ten. It's the forward rate alone, in the high-pressure limit, so a small molecule at a reactor's pressure can be far slower, and a surface far faster. The rates aren't checked against measurements, and an error of 10 kJ/mol changes one 8-fold at 300 °C. The methods share their entropies, whose error can be tenfold too, and isn't in the spread.", "200 °C": {"log10_of_the_rate_per_s": {"ωB97M-V": 12.3, "PBE0-D3(BJ)": 12.2, "r²SCAN-D4": 12.0, "ωB97M(2)": 12.6, "CCSD(T)": 13.0}, "spread_across_methods_in_powers_of_ten": 1.0, "at the cap that kT/h sets": ["CCSD(T)"], "in_ωB97M-V": {"set_by": "the products' parting", "ΔH_kJ_per_mol": 49, "log10_of_the_prefactor_of_exp(−ΔH/RT)_per_s": 17.7}}, "300 °C": {"log10_of_the_rate_per_s": {"ωB97M-V": 13.1, "PBE0-D3(BJ)": 13.1, "r²SCAN-D4": 13.0, "ωB97M(2)": 13.1, "CCSD(T)": 13.1}, "spread_across_methods_in_powers_of_ten": 0.1, "at the cap that kT/h sets": ["ωB97M-V", "PBE0-D3(BJ)", "ωB97M(2)", "CCSD(T)"]}, "400 °C": "In every method it's at the cap that kT/h sets, 10^13.1 per s, so the energies don't limit it."}, "species": [{"species": "SiF4(NH2Me)", "name": "tetrafluoro(methylamine)silicon", "formula": "CH5F4NSi", "spin": "singlet", "starts_relaxed": {"by the learned potential": 40, "by DFT, until clearly higher": 1}, "in_PBE0-D3(BJ)": {"bonds_to_the_centre": [{"ligand": "F", "count": 4, "distances_Å": {"Si–F": 1.601}, "bond_order": 0.63, "relaxed_force_constant_N_per_m": 474, "ligand's_intrinsic_charge_e": -0.57}, {"ligand": "NH2Me", "count": 1, "distances_Å": {"Si–N": 2.049}, "bond_order": 0.39, "relaxed_force_constant_N_per_m": 80, "ligand's_intrinsic_charge_e": 0.26}], "angles_degrees": {"F–Si–F": [96, 97, 118, 119], "F–Si–N": [83, 84, 179]}, "centre's_charge_e": {"intrinsic": 2.03, "Bader": 3.33}, "dipole_moment_D": 6.28, "highest_filled_level_eV": -9.79, "orbital_gap_eV": 9.06, "zero_point_energy_kJ_per_mol": 213.3, "entropy_at_298_K_J_per_mol_K": 373, "strongest_harmonic_infrared_bands_[cm⁻¹,km/mol]": [[419, 62], [860, 339], [935, 208], [945, 228], [1085, 77]], "atoms_Å": "Si 0.000 0.000 0.000; F 0.149 -1.162 -1.091; F -0.735 1.359 -0.427; F -1.245 -0.643 0.780; F 0.999 0.034 1.250; C 2.821 0.072 -1.061; N 1.573 0.847 -1.003; H 3.163 -0.116 -0.046; H 3.599 0.601 -1.613; H 2.619 -0.881 -1.544; H 1.242 1.046 -1.941; H 1.741 1.747 -0.567"}}, {"species": "SiF4", "name": "silicon tetrafluoride", "formula": "F4Si", "spin": "singlet", "starts_relaxed": {"by the learned potential": 16, "by DFT, until clearly higher": 3}, "in_PBE0-D3(BJ)": {"bonds_to_the_centre": [{"ligand": "F", "count": 4, "distances_Å": {"Si–F": 1.561}, "bond_order": 0.7, "relaxed_force_constant_N_per_m": 631, "ligand's_intrinsic_charge_e": -0.54}], "angles_degrees": {"F–Si–F": [109]}, "centre's_charge_e": {"intrinsic": 2.17, "Bader": 3.35}, "dipole_moment_D": 0.0, "highest_filled_level_eV": -12.8, "orbital_gap_eV": 12.28, "zero_point_energy_kJ_per_mol": 33.0, "entropy_at_298_K_J_per_mol_K": 284, "strongest_harmonic_infrared_bands_[cm⁻¹,km/mol]": [[379, 132], [1026, 688]], "atoms_Å": "Si 0.000 0.000 0.000; F -0.203 -1.107 -1.082; F -1.383 0.619 0.378; F 0.654 -0.628 1.271; F 0.932 1.117 -0.567"}}, {"species": "MeNH2", "name": "methylamine", "formula": "CH5N", "smiles": "CN", "spin": "singlet"}], "run_times": ["search over shapes, conformers and spins, with the learned potential OrbMol-v2, 3 runs (5 to 12 atoms): 12 to 64 s each on 4 vCPUs (AMD EPYC, Intel Xeon).", "PBE0-D3(BJ) relaxations and vibrations, in the DFT code, 3 runs (5 to 12 atoms): 18 to 146 s each on 4 vCPUs (AMD EPYC).", "single points in four functionals, with PBE0's charges and bond orders, in the DFT code, 3 runs (5 to 12 atoms): 11 to 94 s each on 4 vCPUs (AMD EPYC).", "CCSD(T) in a triple-zeta basis, and MP2 in a quadruple-zeta one, in the DFT code (12 atoms): 92 s on 16 vCPUs (AMD EPYC).", "CCSD(T) in a triple-zeta basis, and MP2 in a quadruple-zeta one, in the DFT code (5 atoms): 8 s on 8 vCPUs (AMD EPYC).", "CCSD(T) in a triple-zeta basis, and MP2 in a quadruple-zeta one, in the DFT code (7 atoms): 5 s on 4 vCPUs (AMD EPYC).", "PBE0-D3(BJ) single points of the two unrelaxed fragments, in the DFT code (5 atoms): 7 s on 4 vCPUs (AMD EPYC)."]}